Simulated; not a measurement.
{"formula": "Rb3KRu2O8", "space_group": "P-3m1", "property": "magnetic ground state among collinear orders", "method": {"name": "r²SCAN", "program": "dft", "known_error": "On insulators without a U in our tests, it told rightly whether a magnet has a net moment or is an antiferromagnet in 124 of 135, missed measured ordered moments by 0.4 μB on average, and gave an order to 9 of 22 that really have none. Its competing phases and elements may have used any of our builds. Put on one zero, their energies agreed within 0.13 meV per atom in nine of ten, but about one magnetic run in fifty ended in another state."}, "notes": ["The moments are spins alone, and a site's is that within a sphere whose radius is about 0.4 of its atom's shortest bond. That holds only a third to three quarters of a 4d or 5d ion's spin.", "A label such as O1 counts that element's sites, in the structure's order."], "caution": "Some of these results are doubtful; see the notes after them.", "structure": {"cell": {"a": 6.249, "c": 8.082}, "sites": [["Rb", "1a", 0, 0, 0], ["Rb", "2d", "1/3", "2/3", 0.3466], ["K", "1b", 0, 0, 0.5], ["Ru", "2d", "1/3", "2/3", 0.7971], ["O", "2d", "1/3", "2/3", 0.0129], ["O", "6i", 0.1823, 0.8177, 0.7102]], "relaxed_in": "r²SCAN", "starting_structure": "a calculated one from the Alexandria database"}, "values": {"magnetic_order": "antiferromagnetic", "kind_of_order_is_decided_in_this_method": true, "net_moment_μB_per_formula_unit": 0.0, "site_moments_μB": {"Ru": [0.79, -0.79], "O1": [0.16, -0.16], "O2": [0.18, -0.18]}, "list_of_orders": [{"order": "the ground state's order (spins opposed in 1/3 of the Ru–Ru pairs at 4.88 Å and 2/3 at 6.01 Å)", "energy_meV_per_magnetic_atom": -3.4}, {"order": "spins opposed in 2/3 of the Ru–Ru pairs at 4.88 Å and 2/3 at 6.01 Å", "energy_meV_per_magnetic_atom": -3.3}, {"order": "spins opposed in 2/3 of the Ru–Ru pairs at 4.88 Å and 1/3 at 6.01 Å", "energy_meV_per_magnetic_atom": -3.1}, {"order": "spins opposed in 1/3 of the Ru–Ru pairs at 4.88 Å and 1/3 at 6.01 Å", "energy_meV_per_magnetic_atom": -3.0}, {"order": "spins opposed in all of the Ru–Ru pairs at 4.88 Å and all at 6.01 Å", "energy_meV_per_magnetic_atom": -1.4}, {"order": "parallel spins", "energy_meV_per_magnetic_atom": 0}]}, "ground_state": {"method": "r²SCAN", "program": "dft", "energy_above_hull_meV_per_atom": 8}, "notes_on_the_results": {"notes": ["By their coarse meshes of k-points, the list's energies can be several meV off.", "Spins are opposed in 1/3 of the Ru–Ru pairs at 4.88 Å and in 2/3 at 6.01 Å. The spins form alternating (011) layers, 4.5 Å apart.", "This is the lowest state found from nine collinear starts. The list's distances and energies, per Ru, are from rougher runs with fewer k-points, on the structure relaxed from parallel spins. With the full k-points, and relaxed only where that promised a gain, this state lies 3.3 meV per Ru below parallel spins. Relaxing this order promised next to no gain, so its structure is the one to which the parallel start relaxed. The list leaves out further states, from −1.2 up.", "Without a U, the gap in r²SCAN of a compound with moments on an open d shell can be several times too narrow.", "The ground state leaves out spin–orbit coupling, which is strong on Ru, and can change or remove the moments, and with them the order and any gap."]}}